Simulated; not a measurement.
{"property": "capture of carriers at a defect's level", "host": "4H-SiC", "formula": "SiC", "space_group": "P6_3mc", "defect": "Ge on a site of Si next to an interstitial O", "symbol": "Ge_Si–O_i", "level": "(+1/0)", "lies_on": "the quasi-cubic site of Si", "series": ["Capture at the levels of Ge_Si–O_i in 4H-SiC", "Capture at the (+1/0) level of Ge_Si in 4H-SiC, alone and with a neighbouring defect", "Capture at the (+1/0) level of O_i in 4H-SiC, alone and with a neighbouring defect"], "method": "Every value is calculated by DFT, and not measured, in our plane-wave PAW DFT code. Each is under its method's name: the screened hybrid HSE06; DD-r²SCAN, which is r²SCAN with a share of 1/ε∞ = 0.151 of unscreened exact exchange; the middle-range hybrid HISS; or plain r²SCAN, whose gap is too narrow. The cell has 160 sites, on r²SCAN's lattice, with a shifted 2×2×2 k-mesh and smooth cutoffs centred on 510 eV (HSE06 and HISS) and 540 eV (DD-r²SCAN and r²SCAN). Each charge's start came from a search of many sites, shapes and spins in r²SCAN and HSE06, on an earlier build. HSE06 relaxed those starts. To find two states that a downhill path joins, one charge's structure is then given the other charge and relaxed. Each method relaxed both states at those spins, and followed each along the line through the minima, with closed shells kept unpolarised. Lower electronic states were searched for at both minima's structures, and not at the other points. The points take a looser SCF tolerance than the default, which moved a test's energy by under 0.2 meV. Where the carrier leaves its orbital on the defect, the difference of the two curves is extended as a straight line. Levels have Kumagai and Oba's correction (Phys. Rev. B 89, 195205), and count from that method's own band edges. The ions beyond the cell are added, as a second vibration that a point charge displaces, to the relaxation energies, Huang–Rhys factors, light, barriers and cross-sections. Cross-sections follow Alkauskas, Yan and Van de Walle (Phys. Rev. B 90, 075202), on each method's anharmonic curves. All take HSE06's electron–phonon coupling with the bands within 26 meV of the edge, uncorrected for the cell's charge, and a point charge's Sommerfeld factor at HSE06's harmonic mean mass. That analysis is by our own code. There is no spin–orbit coupling, dispersion term, vibrational entropy or narrowing of the gap by vibrations.", "lab_check": {"result": "This kind missed most of the marks that were set before it was compared with measurements. Only its levels passed. The figures are HSE06's, mostly for Si, Ge and GaN, and no gate oxide or silicon nitride was checked.", "levels": "Passed in HSE06 and DD-r²SCAN, and missed in the other two. 55 of 57 were found, and missed by 0.13 eV on average (10% of the gap), and by up to 0.67. DD-r²SCAN's missed by 0.13, HISS's by 0.18 and r²SCAN's by 0.28. Differences within a host missed by 0.14 eV, which is 90% of their mean size, though those over 0.2 eV had the right sign in 93% of pairs. The only three in oxides (Ga₂O₃ and ZnO) were all about 0.4 eV too shallow (34 to 71% of their depth). HSE06's gaps of GaN and AlN are 8% too narrow, and the other hybrids' 5 to 16% too wide. Oxides' gaps may be further off.", "relaxation_energies": "Missed. 20 were too large by 0.17 eV on average (53% of the measured mean), as an offset and not a factor, and the other hybrids' were larger still. In GaN about 0.07 eV of that comes from how the measured ones are defined. Changes within a host were good to 28%, and those over 0.1 eV had the right sign in 96% of pairs. Ten phonon energies were 37% too low, largely as they leave out the ions beyond the cell.", "light": "Missed. All 16 energies were too low, by 0.45 eV on average (17%; DD-r²SCAN's missed by 12% and HISS's by 11%) and by up to 1.3 in ZnO, though changes over 0.2 eV within a host all had the right sign. Ten widths in GaN were within 11% on average, but their order was unreliable.", "cross_sections": "Missed badly. 30 of 44 got a value. The 16 that release under three times their relaxation energy were off by a median factor of 10, and by up to 10⁵. The other 14 were off by a median factor of about 6,000, and by up to 10¹⁰ or more, nearly all too low, as were all 7 at attractive centres.", "barriers": "Missed. The cross-sections' own had a value for only 11, which missed by 0.02 eV on average, or as much as their size. Of the 16 classical barriers on the curves, 8 were under 0.1 eV, and the rest were 0.12 to 2.3 eV. So a high barrier or a small cross-section here doesn't show that the real capture is slow."}, "known_error": "A random sample, of 69 levels of 25 defects, was repeated in HSE06 in a cell about twice as large, at one k-point. In gaps over 2 eV the levels moved by 0.3% of the gap on average, the relaxation energies by 1.5% of their mean and the barriers by 5% of theirs. In narrower gaps those were 1.3%, 7% and 27%, the last mostly in a few cases. Cross-sections typically moved under twofold, but at worst by over 10⁵ (in Ge). By the later, fuller set of those repeats, about one in nine distances between the minima, and one in seven Huang–Rhys factors, moved by 10% or more. Searching 26 crossings in all coordinates changed their barriers by about 20% of their mean, and lowered 5 by over 0.1 eV. In a small cell, VASP's HSE06 repeated 172 sums of the two relaxation energies to 0.3% of their mean in the wider gaps, and to 0.5% in the narrower. In one more it ended in another electronic state, and was 55% higher. A barrier that rests on an extended curve is rough. Searching 61 defects again, with three times the random moves, found a lower state at 7 of their 183 stable charges (4%).", "definitions": "Q is the mass-weighted distance along the straight line from the higher charge's minimum (x = 0) to the lower's (x = 1). A charge's relaxation energy is its energy at the other's structure above its own minimum. Its phonon energy is from the cell's curvature along Q about that minimum, and its Huang–Rhys factor counts the phonons in its relaxation. A barrier on the curves is the least classical energy at which the two states meet, with the carrier at its band's edge. Tunnelling or a crossing off the line can make a real activation energy far lower, and a repulsive centre's field adds to it. Marcus's is (released − λ)²/4λ, for the mean relaxation energy λ, where the two are within twofold. A capture is inverted if it releases more than the final charge's relaxation energy. Light's energies are vertical ones, between the level and that band's edge. They're given where they lie in the gap and both charges keep the carrier on the defect, and don't show that it glows. A width is at half height, for a Gaussian. It takes one vibration along the line for all those in the cell, and so is narrower than they would give wherever soft and stiff ones both take part. A cross-section is for direct capture by many phonons alone, into one final structure, and is the coefficient over √(3kT/m), with the density-of-states mass. It leaves out capture through excited or hydrogen-like states, other vibrations, Auger capture and light, so a real one can be far larger. The carrier is taken to be in its band, though many oxides trap holes by themselves. A host's atom between the sites, with an empty site beside it, has sometimes just swung aside by about 1 Å, with its bonds whole. A small v is a vacancy.", "notes_with_values_in_HSE06_unless_they_name_another_method": ["Some of these results are doubtful; see the notes after them."], "band_gap_eV": {"HSE06": 3.14, "DD-r²SCAN": 3.5, "HISS": 3.68, "r²SCAN": 2.61}, "level_above_valence_band_eV": {"HSE06": 0.27, "DD-r²SCAN": 0.48, "HISS": 0.6, "r²SCAN": -0.03}, "distance_between_the_minima_u½Å": {"HSE06": 3.52, "DD-r²SCAN": 3.52, "HISS": 3.6, "r²SCAN": 3.47}, "longest_move_of_an_atom_Å": {"HSE06": 0.45, "DD-r²SCAN": 0.46, "HISS": 0.46, "r²SCAN": 0.45}, "part_of_each_relaxation_energy_from_ions_beyond_the_cell_eV": 0.09, "states": [{"charge": 1, "net_spin_μB": 1, "structure_in_HSE06": "One O lies 0.83 Å from a 4-fold site of C, with 1 C at 1.37 Å and 2 Si at 1.73 to 1.78 Å. One Ge lies on a 4-fold site of Si, with 4 C at 1.88 to 1.94 Å. Those two atoms are 2.71 Å apart. Of the host's other atoms, these have drawn apart: Si–C from 1.90 to 2.54 Å and C–Si from 1.88 to 2.49 Å.", "relaxation_is_a_rough_one_from_an_extended_curve_in": "HSE06, DD-r²SCAN, HISS and r²SCAN", "relaxation_energy_eV": {"HSE06": 0.9, "DD-r²SCAN": 1.0, "HISS": 1.18, "r²SCAN": 0.83}, "phonon_energy_meV": {"HSE06": 34, "DD-r²SCAN": 35, "HISS": 38, "r²SCAN": 33}, "Huang_Rhys_factor": {"HSE06": 25.0, "DD-r²SCAN": 26.0, "HISS": 30.0, "r²SCAN": 23.0}}, {"charge": 0, "net_spin_μB": 0, "structure_in_HSE06": "One O lies 0.98 Å from a 4-fold site of C, with 1 C at 1.39 Å and 2 Si at 1.59 to 2.04 Å. One Ge lies on a 4-fold site of Si, with 4 C at 1.91 to 1.95 Å. Those two atoms are 2.71 Å apart. Of the host's other atoms, these have drawn apart: Si–C from 1.90 to 2.78 Å.", "relaxation_energy_eV": {"HSE06": 1.89, "DD-r²SCAN": 1.9, "HISS": 1.99, "r²SCAN": 1.82}, "phonon_energy_meV": {"HSE06": 65, "DD-r²SCAN": 66, "HISS": 68, "r²SCAN": 65}, "Huang_Rhys_factor": {"HSE06": 28.0, "DD-r²SCAN": 28.0, "HISS": 29.0, "r²SCAN": 27.0}}], "electron_capture": {"reaction": "Ge_Si–O_i(+1) + e⁻ → Ge_Si–O_i(0)", "centre": "attractive", "energy_released_eV": {"HSE06": 2.88, "DD-r²SCAN": 3.02, "HISS": 3.08, "r²SCAN": 2.64}, "barrier_on_the_curves_eV": {"HSE06": "not found, as the level stops moving", "DD-r²SCAN": "not found, as the level stops moving", "HISS": "not found, as the level stops moving", "r²SCAN": "not found, as the level stops moving"}, "Marcus's_barrier_eV": {"DD-r²SCAN": 0.43, "HISS": 0.35}, "emitted_light_eV": {"HSE06": 0.98, "DD-r²SCAN": 1.12, "HISS": 1.09, "r²SCAN": 0.82}, "no_cross_section": "No usable electron–phonon coupling was obtained."}, "hole_capture": {"reaction": "Ge_Si–O_i(0) + h⁺ → Ge_Si–O_i(+1)", "centre": "neutral", "energy_released_eV": {"HSE06": 0.27, "DD-r²SCAN": 0.48, "HISS": 0.6, "r²SCAN": -0.03}, "barrier_rests_on_an_extended_curve_in": "HSE06, DD-r²SCAN, HISS and r²SCAN", "Marcus's_barrier_eV": {"DD-r²SCAN": 0.16, "HISS": 0.15}, "absorbed_light_that_frees_the_carrier_eV": {"HSE06": 2.16, "DD-r²SCAN": 2.38, "HISS": 2.59, "r²SCAN": 1.79}, "no_cross_section": "No usable electron–phonon coupling was obtained."}, "agreement_between_methods": {"the_level_lies": {"in the gap's lower half": "HSE06, DD-r²SCAN and HISS", "outside the gap": "r²SCAN"}, "the_electron's_capture_is": {"inverted": "HSE06, DD-r²SCAN, HISS and r²SCAN"}, "the_hole's_capture_is": {"not inverted": "HSE06, DD-r²SCAN, HISS and r²SCAN"}, "range_of_λ_among_the_hybrids_as_percent_of_its_mean": 13}, "atoms_in_HSE06": {"orbital_that_takes_the_carrier": "By Löwdin's projections at x = 0.5 and one k-point, which can make like atoms differ, it has 51% on C1 (mostly p), 10% on O1 (mostly p), 8% on C8 (mostly p) and 5% on Si2 (mostly p), and 5% on the half of the atoms that is furthest from the defect.", "bonds_and_near_distances_that_change_most_Å_from_+1_to_0": ["C1–Si2 2.490 → 1.857", "Si2–O1 1.780 → 2.044", "Si1–O1 1.730 → 1.588", "Si4–C8 1.939 → 1.845", "Si2–C6 1.822 → 1.897", "Si2–C5 1.824 → 1.891"], "columns": "atom | place at x = 0, in Å from the defect's middle | move to x = 1, in Å | moments at x = 0 and 1, in μB | Bader charges likewise", "nearest_atoms": ["O1 | 0.85 0.85 -0.63 | 0.04 -0.11 -0.30 | 0.09 0.00 | -1.58 -1.51", "Ge1 | -0.85 -0.85 0.63 | 0.09 0.11 0.00 | 0.04 0.00 | 1.62 1.61", "C1 | 0.88 -0.24 0.20 | 0.01 0.43 0.14 | 0.54 0.00 | -0.65 -1.25", "Si1 | 0.82 0.32 -2.27 | 0.00 -0.07 -0.16 | 0.03 0.00 | 2.95 2.98", "Si2 | 0.83 2.23 0.49 | 0.00 -0.22 0.18 | 0.03 0.00 | 2.94 2.91", "C2 | -0.75 -2.62 -0.12 | 0.03 0.08 -0.01 | 0.02 0.00 | -2.54 -2.55", "C3 | -0.75 -0.73 2.55 | 0.01 0.03 0.01 | 0.02 0.00 | -2.56 -2.57", "C4 | -2.29 0.22 -0.12 | 0.00 0.00 -0.01 | 0.00 0.00 | -2.52 -2.54", "C5 | 2.39 2.94 -0.13 | -0.05 -0.07 0.04 | 0.00 0.00 | -2.86 -2.83", "C6 | -0.74 2.92 -0.13 | 0.05 -0.07 0.03 | 0.00 0.00 | -2.87 -2.83", "Si3 | 2.51 -0.85 0.64 | -0.08 0.10 0.01 | 0.05 0.00 | 2.90 2.88", "C7 | 3.89 0.19 -0.09 | 0.00 -0.01 0.00 | 0.00 0.00 | -2.84 -2.85", "C8 | 0.83 1.94 2.34 | 0.00 0.09 0.19 | 0.02 0.00 | -2.82 -2.89", "C9 | -5.34 0.20 -0.11 | 0.00 -0.01 0.00 | 0.00 0.00 | -2.86 -2.86", "Si4 | 0.83 3.75 3.02 | -0.01 0.03 0.07 | 0.01 0.00 | 2.83 2.87"]}, "curves_in_HSE06": {"columns": "x | Q in u½Å | the cell's energy in eV above its own minimum, of Ge_Si–O_i(+1) | of Ge_Si–O_i(0). Brackets mark a point that the curve leaves out, as one charge's electrons are changing their state there or before it, and a dash one that wasn't obtained.", "points": ["-0.95 | -3.35 | 2.576 | (3.864)", "-0.71 | -2.50 | 1.396 | (2.899)", "-0.48 | -1.70 | 0.605 | (2.298)", "-0.40 | -1.39 | 0.389 | (2.144)", "0.00 | 0.00 | 0.000 | (1.803)", "0.25 | 0.88 | 0.072 | (1.506)", "0.50 | 1.76 | 0.187 | 0.939", "0.75 | 2.64 | 0.351 | 0.310", "1.00 | 3.52 | (0.527) | 0.000", "1.18 | 4.15 | (0.768) | 0.235", "1.28 | 4.51 | – | 0.624", "1.40 | 4.94 | – | 1.433", "1.52 | 5.36 | – | 2.640"]}, "host_crystal": {"primitive_cell_Å": ["3.0779 0.0000 0.0000", "-1.5390 2.6655 0.0000", "0.0000 0.0000 10.0772"], "supercell_matrix": [[0, 4, 0], [2, -1, -1], [-5, -2, 0]], "nearest_image_Å": 12.3, "means_over_directions_in_r²SCAN": {"optical_permittivity": 6.64, "static_permittivity": 10.0, "mean_longitudinal_optical_phonon_meV": 121}, "masses_of_one_band_and_valley_in_HSE06": {"electron": {"density_of_states": 0.35, "harmonic_mean": 0.34}, "hole": {"density_of_states": 1.6, "harmonic_mean": 0.68}}}, "notes_on_the_results": {"notes_with_values_in_HSE06_unless_they_name_another_method": ["In the search for starts this pair at +1 lay above its separated parts at every Fermi level, so there it isn't bound, and would last only while they can't move.", "When the lowest Ge_Si–O_i(0) was given a hole, a carrier stayed spread over the cell as it relaxed.", "In HSE06, DD-r²SCAN, HISS and r²SCAN the level stops moving along the line before it reaches the conduction band. An excited state, which an extended curve may follow, or other motions could still take it there, so this doesn't show that electrons are captured slowly.", "In HSE06 and DD-r²SCAN the curves leave out one or more points at or between the minima, from where the energy or slope breaks from their trend, so barriers beyond that are less sure.", "In r²SCAN the level lies outside the gap, so one of the two charges would give up its carrier to a band.", "In r²SCAN the carrier changes its orbital on the defect between the minima. The curves keep to one orbital, so barriers beyond that change are less sure."]}, "run_times": ["HSE06 relaxation and search for lower electronic states in our DFT code, 4 runs (161 atoms): 24 to 32 s each on one H100.", "HSE06 in our DFT code: both charges' relaxations, the points of both curves, and the searches for lower electronic states (161 atoms): 209 s on one H100.", "HSE06 relaxation of the perfect supercell, and band edges in the primitive cell, in our DFT code (160 atoms): 17 s on one H200.", "HSE06 electron–phonon couplings with the band edges in our DFT code (161 atoms): 136 s on one H100.", "DD-r²SCAN in our DFT code: both charges' relaxations, the points of both curves, and the searches for lower electronic states (161 atoms): 284 s on one H100.", "DD-r²SCAN relaxation of the perfect supercell, and band edges in the primitive cell, in our DFT code (160 atoms): 22 s on one H200.", "HISS in our DFT code: both charges' relaxations, the points of both curves, and the searches for lower electronic states (161 atoms): 271 s on one H100.", "HISS relaxation of the perfect supercell, and band edges in the primitive cell, in our DFT code (160 atoms): 24 s on one H200.", "r²SCAN in our DFT code: both charges' relaxations, the points of both curves, and the searches for lower electronic states (161 atoms): 1,403 s on 32 vCPUs (AMD EPYC 9755).", "r²SCAN relaxation of the perfect supercell, and band edges in the primitive cell, in our DFT code (160 atoms): 27 s on 32 vCPUs (AMD EPYC)."]}